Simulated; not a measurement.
{"formula": "GdBi2O4Cl", "space_group": "P4/mmm", "property": "surface energy and band edges", "of": {"face": "(1 1 4)", "termination": "BiO2, with GdCl at 0.21 Å beneath it as cut"}, "method": {"name": "r²SCAN on a slab, with HSE06 for the band edges that are marked so", "program": "dft", "known_error": "Magnets with a gap are untested, and on ten faces of other crystals ionisation energies were on average 0.8 eV too low in r²SCAN and 0.4 eV off in HSE06, and up to 1.7 and 1.1 too low."}, "notes": ["The slab was started in the crystal's magnetic order, and no other was tried at the face.", "The band edges are the crystal's own, and leave out the face's states in the gap.", "The moments are sizes, for each element's outermost atoms, however deep those lie. Each is within a sphere whose radius is about 0.4 of its atom's shortest bond, so a change in that bond at the face changes the value by that alone.", "The cut breaks 10.2 Bi–Cl (3.40 Å), 5.1 Bi–O (2.23 Å) and 5.1 Gd–O (2.40 Å) bonds per nm², for the two new faces together.", "The slab's atoms weren't shaken in DFT, so any distortion that orders the orbitals at the face may have been missed. In our tests with a U on six faces whose ions have a choice of orbitals, shaking lowered two surface energies, by 12 and 23%.", "The slab is bare and stoichiometric. A learned potential (PET-OMat, with Tb for Gd) chose its cut and starting positions, from which r²SCAN relaxed it, with its middle held. A reconstruction may have been missed.", "The remaining notes are on the crystal's structure and ground state.", "The gap in r²SCAN is typically 20 to 30% too narrow, by our tests.", "With spin–orbit coupling a gap in r²SCAN is usually too narrow, so it needn't be nearer the real one than the gap without.", "r²SCAN can choose the wrong magnetic order, or give one to a crystal that really has none."], "caution": "Some of these results are doubtful; see the notes after them.", "values": {"surface_energy_J_per_m2": 0.79, "ionisation_energy_eV": 5.69, "electron_affinity_eV": 3.91, "ionisation_energy_hse06_eV": 6.13, "electron_affinity_hse06_eV": 3.79, "gap_at_face_eV": 1.38, "filled_surface_states_above_valence_top_eV": 0.4, "tensile_surface_stress_averaged_over_directions_N_per_m": -0.6, "outer_atoms_move_out_from_slab_middle_A": {"Bi": 0.01, "O": -0.11}, "moment_within_spheres_of_topmost_atoms_μB": {"Gd": 6.83}, "their_moment_within_spheres_in_the_crystal_μB": {"Gd": 6.89}}, "structure": {"cell": {"a": 3.885, "c": 9.02}, "sites": [["Gd", "1a", 0, 0, 0], ["Bi", "2h", 0.5, 0.5, 0.2787], ["O", "4i", 0, 0.5, 0.157], ["Cl", "1b", 0, 0, 0.5]], "relaxed_in": "r²SCAN", "starting_structure": "a measured one from the Crystallography Open Database", "slab": {"atoms": 144, "thickness_A": 15.7, "surface_cell": {"a": 5.49, "b": 28.43, "gamma": 90.0}}}, "ground_state": {"method": "r²SCAN", "program": "dft", "energy_above_hull_meV_per_atom": 0, "magnetic_order": "antiferromagnetic"}, "notes_on_the_results": {"notes": ["The surface stress isn't converged with thickness: a thinner slab gives -0.3 N/m.", "The values leave out spin–orbit coupling, which takes the crystal's gap from 1.79 to 1.63 eV, and can move both band edges."]}, "run_times": {"this_property": ["The learned potential PET-OMat, first guess at the structure, which DFT may not use (16 atoms): 11 s on 4 vCPUs (AMD EPYC).", "The learned potential PET-OMat, screening and relaxations of candidate slabs, 4 runs: from 64 s (at most 96 atoms, 1 face) to 5.5 min (at most 96 atoms, 12 faces) on 16 vCPUs (AMD EPYC), summing to 10 min.", "r²SCAN relaxation in a fixed cell, 6 runs (spin-polarised, cell with vacuum): from 16 s (32 atoms, 9 k-points, 5 steps) to 3.8 min (144 atoms, 3 k-points, 8 steps) on 16 vCPUs (AMD EPYC), summing to 11 min.", "r²SCAN single point, 8 runs (spin-polarised, cell with vacuum): from 24 s (32 atoms, 16 k-points) to 1.9 min (144 atoms, 4 k-points) on 16 vCPUs (AMD EPYC), summing to 7.4 min.", "r²SCAN single point, 4 runs (spin-polarised): from 19 s (16 atoms, 48 k-points) to 33 s (32 atoms, 9 k-points, cell with vacuum) on 4 vCPUs (AMD EPYC), summing to 1.7 min.", "r²SCAN single point with band energies, 3 runs (spin-polarised, cell with vacuum): from 45 s (48 atoms, 16 k-points, bands at 17 k-points) to 6.0 min (144 atoms, 4 k-points, bands at 13 k-points) on 16 vCPUs (AMD EPYC), summing to 9.6 min.", "r²SCAN single point with band energies (16 atoms, 32 k-points, bands at 1 k-point, spin-polarised): 12 s on 4 vCPUs (AMD EPYC).", "HSE06 single point with band energies (16 atoms, 32 k-points, bands at 1 k-point, spin-polarised): 23 s on 16 vCPUs (AMD EPYC).", "HSE06 single point, 3 runs (spin-polarised, cell with vacuum): from 2.0 min (32 atoms, 9 k-points) to 11 min (96 atoms, 3 k-points) on 16 vCPUs (AMD EPYC), summing to 16 min.", "Together these used 15 vCPU-hours.", "These runs were for 3 cuts of its faces together."]}}